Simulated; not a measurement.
{"formula": "TlIn2Br3", "space_group": "P2_1/m", "property": "electric field gradients and quadrupole couplings", "method": {"name": "r²SCAN+rVV10", "program": "dft", "known_error": "In our tests on 74 crystals, 83 quadrupole couplings of various elements lay typically 10% from the measured ones, and within 25% four times in five, though small ones can be far off."}, "notes": ["The gradients are for atoms at rest. Vzz is the tensor's principal value of largest size. A coupling is the size of eQVzz/h, for the isotope's tabulated quadrupole moment Q (Stone, IAEA, INDC(NDS)-0833, 2021). A site's number counts its element's sites in the structure's order.", "Spin–orbit coupling is left out, which can move the gradients at and beside Tl and In. In our tests it moved some heavy elements' by next to nothing, and Bi's in Bi₂Se₃ by over half.", "We haven't compared a gradient at Tl with measurement, so the known error doesn't cover it.", "The remaining notes are on the crystal's structure and ground state.", "Without spin–orbit coupling, the gap in r²SCAN+rVV10 of a halide of Tl or Pb is typically about 10% too narrow."], "caution": "The crystal's structure or ground state is in some doubt; see the notes after the results.", "values": {"sites": {"Tl": {"Vzz_1e21_V_per_m2": 3.59, "asymmetry": 0.22}, "In1": {"Vzz_1e21_V_per_m2": -6.41, "asymmetry": 0.15, "isotope": "115In", "quadrupole_coupling_size_MHz": 120, "highest_NQR_line_MHz": 19.9}, "In2": {"Vzz_1e21_V_per_m2": -5.03, "asymmetry": 0.51, "isotope": "115In", "quadrupole_coupling_size_MHz": 93.9, "highest_NQR_line_MHz": 15.3}, "Br1": {"Vzz_1e21_V_per_m2": -3.59, "asymmetry": 0.28, "Vzz_axis": "towards a neighbouring Tl", "isotope": "79Br", "quadrupole_coupling_size_MHz": 26.8, "highest_NQR_line_MHz": 13.6}, "Br2": {"Vzz_1e21_V_per_m2": 4.53, "asymmetry": 0.25, "Vzz_axis": "towards a neighbouring In", "isotope": "79Br", "quadrupole_coupling_size_MHz": 33.8, "highest_NQR_line_MHz": 17.1}, "Br3": {"Vzz_1e21_V_per_m2": 2.68, "asymmetry": 0.23, "Vzz_axis": "towards a neighbouring In", "isotope": "79Br", "quadrupole_coupling_size_MHz": 20.0, "highest_NQR_line_MHz": 10.1}}}, "structure": {"cell": {"a": 6.526, "b": 4.566, "c": 12.903, "beta": 96.76}, "sites": [["Tl", "2e", 0.0976, 0.25, 0.2044], ["In", "2e", 0.2937, 0.25, 0.87], ["In", "2e", 0.325, 0.25, 0.5375], ["Br", "2e", 0.5776, 0.25, 0.2824], ["Br", "2e", 0.7262, 0.25, 0.953], ["Br", "2e", 0.9104, 0.25, 0.6133]], "relaxed_in": "r²SCAN+rVV10", "starting_structure": "a guess, made by putting other elements into another crystal's structure, and relaxing or resizing it with learned potentials"}, "ground_state": {"method": "r²SCAN+rVV10", "program": "dft", "energy_above_hull_meV_per_atom": 7, "magnetic_order": "none"}, "notes_on_the_results": {"notes": ["By Löwdin's projections, Br1's p orbital along the axis of Vzz holds 1.80 electrons, and the two across it 1.77 each on average; Br2's p orbital along the axis of Vzz holds 1.74 electrons, and the two across it 1.79 each on average; Br3's p orbital along the axis of Vzz holds 1.76 electrons, and the two across it 1.79 each on average. These counts move charge from anions to cations, so they compare only between sites with like neighbours, and to about 0.03 electron. In our tests an imbalance of under 0.2 electron followed the gradient poorly.", "The remaining notes are on the crystal's structure and ground state.", "Learned potentials relaxed some other structures of this formula and put them higher, and DFT didn't calculate them, so one may still be lower."]}, "run_times": {"this_property": ["r²SCAN+rVV10 single point with electric field gradients (12 atoms, 120 k-points): 15 s on 16 vCPUs (Intel Xeon).", "r²SCAN+rVV10 single point (12 atoms, 120 k-points): 7 s on 16 vCPUs (AMD EPYC).", "Together these used 5.9 vCPU-minutes."]}}